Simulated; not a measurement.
{"formula": "LiMoO2(AsO4)", "space_group": "P2_1", "property": "spin–orbit splittings at the band edges", "method": {"name": "r²SCAN with spin–orbit coupling", "program": "dft", "known_error": "In our tests on 11 semiconductors with no atom heavier than tellurium, r²SCAN's split-off energies were typically 5% under the measured ones (in Carrier and Wei, arXiv:cond-mat/0403409), while its gaps are usually too narrow, and its spin splittings have had only one test against measurement (Sakano et al., arXiv:1205.3005)."}, "notes": ["The bands, and so the gap, were made self-consistent with spin–orbit coupling, with no atom moved.", "Coordinates of k are in the reciprocal axes of the conventional cell.", "The remaining notes are on the crystal's structure and ground state.", "The gap in r²SCAN is typically 20 to 30% too narrow, by our tests."], "structure": {"cell": {"a": 5.148, "b": 8.54, "c": 10.349, "beta": 94.89}, "sites": [["Li", "2a", -0.0163, 0, 0.377], ["Li", "2a", 0.2931, 0.3217, 0.8943], ["Mo", "2a", 0.1198, 0.6412, 0.3383], ["Mo", "2a", 0.3204, 0.1553, 0.1507], ["As", "2a", 0.1605, 0.9233, 0.8902], ["As", "2a", 0.3711, 0.29, 0.4599], ["O", "2a", 0.034, 0.1125, 0.2163], ["O", "2a", 0.0711, 0.2943, 0.726], ["O", "2a", 0.109, 0.9685, 0.729], ["O", "2a", 0.1217, 0.3612, 0.0592], ["O", "2a", 0.1657, 0.1494, 0.4973], ["O", "2a", 0.2338, 0.0989, 0.9624], ["O", "2a", 0.2494, 0.4714, 0.4825], ["O", "2a", 0.3331, 0.786, 0.454], ["O", "2a", 0.3444, 0.6157, 0.2316], ["O", "2a", 0.394, 0.7915, 0.9291], ["O", "2a", 0.4501, 0.2738, 0.3047], ["O", "2a", 0.4924, 0.985, 0.1743]], "relaxed_in": "r²SCAN", "starting_structure": "a measured one from the Crystallography Open Database"}, "values": {"r²SCAN_gap_without_the_coupling_eV": 2.85, "r²SCAN_gap_with_the_coupling_eV": 2.85, "valence_top_at": "zone-boundary point k = (0, 0, 0.5)", "conduction_bottom_at": "zone-boundary point k = (0, 0, 0.5)", "valence_spin_splitting_meV": 0, "valence_spin_splitting_coefficient_α_eV_Å": "under 0.05", "conduction_spin_splitting_meV": 0, "conduction_spin_splitting_coefficient_α_eV_Å": "under 0.05"}, "ground_state": {"method": "r²SCAN", "program": "dft", "energy_above_hull_meV_per_atom": 19, "magnetic_order": "none"}, "notes_on_the_results": {"notes": ["Without the coupling, neither edge is a threefold level that lies clear of the other bands, so no split-off energy is given.", "Spins at the valence edge: the band's two branches lie within 1 meV of each other. Near the zone-boundary point k = (0, 0, 0.5) they have no splitting that is linear in k, or one with a coefficient under 0.05 eV Å. The fit gives about 0.005, which is too small to be resolved here.", "Spins at the conduction edge: the band's two branches lie within 1 meV of each other. Near the zone-boundary point k = (0, 0, 0.5) they have no splitting that is linear in k, or one with a coefficient under 0.05 eV Å. The fit gives about 0.018, which is too small to be resolved here."]}, "run_times": {"this_property": ["r²SCAN+SOC single point with band energies (36 atoms, 24 k-points, with a search for the band edges over many further k-points): 2.5 min on 16 vCPUs (AMD EPYC)."]}}